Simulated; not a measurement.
{"formula": "Sr4Hf3TiO12", "space_group": "P-1", "property": "refractive index and optical absorption", "method": {"name": "r²SCAN by independent particles, moved to HSE06's gap, without excitons, local fields, phonons or spin–orbit coupling", "program": "dft", "known_error": "In our tests on 54 crystals with direct gaps over 1.2 eV, it missed the refractive index measured below the gap by 3% on average, while Abbe numbers were about a quarter too high, and absorption near the edge was often only half the measured."}, "notes": ["The onsets share the error of HSE06's gap. In our tests on 35 oxides of early transition metals to which it gave over 4 eV, HSE06's gap was always wider than the measured one, mostly an edge of absorption, by 1.0 eV on average.", "The remaining notes are on the crystal's structure and ground state.", "In a wide-gap oxide of Ti, V, Nb, Ta, Mo or W, the gap in r²SCAN is typically 0 to 15% below the measured edge of absorption, by our tests."], "values": {"refractive_index_at_long_wavelengths": 2.01, "electronic_permittivity": 4.06, "refractive_index_at_589_nm": 2.06, "refractive_index_at_589_nm_by_polarisation": {"at 26° from a": 2.05, "at 30° from b": 2.06, "at 39° from c": 2.06}, "birefringence_at_long_wavelengths": 0.014, "birefringence_at_589_nm": 0.015, "abbe_number": 33, "onset_of_direct_absorption_at_1_per_μm_eV": 4.63, "onset_above_band_gap_eV": 0.3, "onset_of_direct_absorption_at_10_per_μm_eV": 5.05, "direct_absorption_at_589_nm_per_μm": 0, "efficiency_of_an_ideal_solar_cell_0.5_μm_thick_by_direct_absorption_percent": 0.0}, "structure": {"cell": {"a": 5.714, "b": 5.716, "c": 8.1, "alpha": 90.03, "beta": 90.09, "gamma": 89.94}, "sites": [["Sr", "2i", 0.0183, 0.5019, 0.7429], ["Sr", "2i", 0.4837, 1.0018, 0.2575], ["Hf", "1a", 0, 0, 0], ["Hf", "1b", 0, 0, 0.5], ["Hf", "1e", 0.5, 0.5, 0], ["Ti", "1h", 0.5, 0.5, 0.5], ["O", "2i", 0.0123, 0.9411, 0.251], ["O", "2i", 0.2053, 0.2952, 0.0282], ["O", "2i", 0.2434, 0.2693, 0.4732], ["O", "2i", 0.2693, 0.7561, 0.529], ["O", "2i", 0.2952, 0.7946, 0.9691], ["O", "2i", 0.5064, 0.5541, 0.2579]], "relaxed_in": "r²SCAN", "starting_structure": "a calculated one from the Materials Project"}, "ground_state": {"method": "r²SCAN", "program": "dft", "energy_above_hull_meV_per_atom": 12, "magnetic_order": "none"}, "notes_on_the_results": {"notes": ["Every transition is moved up by 1.15 eV, which makes the least direct gap 4.33 eV, as in HSE06. That is also its band gap.", "The transition across r²SCAN's least direct gap, at Γ, is forbidden or nearly so: its Kane energy 2|p|²/m is under 0.01 eV. The first transition at that point whose mean Kane energy is 1 eV or more lies 0.76 eV higher.", "Some polarisation reaches 1 per μm at 4.60 eV, and at 4.80 eV all of them do, a spread of 0.21 eV. The first polarisation lies at 34° from b and the last at 3° from c, 89° apart.", "Up to 11 eV, the mean ε₂, smoothed, has peaks of 3.9 at 5.7 eV and 6.1 at 8.0 eV."]}, "run_times": {"this_property": ["HSE06 single point with band energies (20 atoms, 24 k-points, bands at 4 k-points): 31 s on 16 vCPUs (Intel Xeon).", "r²SCAN single point with independent-particle optics, 2 runs (20 atoms, 64 k-points): 17 s (1 k-point for the optics, 72 empty bands) and 12 min (98 empty bands) on 16 vCPUs (AMD EPYC).", "Together these used 3.5 vCPU-hours."]}}